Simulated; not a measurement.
{"formula": "TiRhSi2", "space_group": "Pnma", "property": "Bader charges", "method": {"name": "r²SCAN, with Bader's analysis of the density", "program": "our DFT code", "known_error": "In our tests on over 100 crystals, our DFT code's and VASP's mean charges of an element differed by 0.01 e in the median, and by about 0.3 e at most, in perchlorates, where our DFT code's match a calculation with all the electrons."}, "notes": ["Sites are numbered by element in the order of the structure's list, and are given only where an element's atoms differ by 0.05 e or more.", "A Bader charge is not an oxidation state: in a salt it's usually smaller, and in an alloy it also counts how the atoms share the space.", "Our own script averages the atoms' charges, and gives any maximum of the density on a bond between two like atoms of a non-metal or metalloid to those atoms.", "Electrons between the atoms, as in an electride, count as an atom's unless the density has a maximum there."], "values": {"mean_charges_e": {"Ti": 1.4, "Rh": -1.34, "Si": -0.03}, "charges_of_unlike_sites_e": {"Si1": 0.1, "Si2": -0.17}, "mean_basin_volumes_Å3": {"Ti": 10.2, "Rh": 18.1, "Si": 13.9}}, "structure": {"cell": {"a": 6.216, "b": 3.902, "c": 9.253}, "sites": [["Ti", "4c", 0.2498, 0.25, 0.1882], ["Rh", "4c", 0.0833, 0.25, 0.9028], ["Si", "4c", 0.2263, 0.25, 0.4782], ["Si", "4c", 0.4549, 0.25, 0.8372]], "relaxed_in": "r²SCAN", "starting_structure": "a calculated one from the Alexandria database"}, "ground_state": {"method": "r²SCAN", "program": "our DFT code", "energy_above_hull_meV_per_atom": 62, "magnetic_order": "none"}, "run_times": {"this_property": ["Our DFT code, r²SCAN single point with Bader charges (16 atoms, 384 k-points): 19 s on 16 vCPUs (AMD EPYC)."]}}